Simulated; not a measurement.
{"formula": "Zr2Rh4Ga3", "space_group": "C2/m", "property": "relaxed structure and formation energy", "method": {"name": "r²SCAN", "program": "dft", "known_error": "On alloys and other crystals with few anions or none in our tests, it missed measured formation enthalpies by 0.05 eV per atom and volumes by 1.5% on average. Its competing phases and elements may have used any of our builds. Put on one zero, their energies agreed within 0.13 meV per atom in nine of ten, but about one magnetic run in fifty ended in another state."}, "notes": ["A learned potential took the relaxation's first steps, and DFT finished it. No distortion of lower symmetry was looked for, except any that an order of spins or orbitals brings, so the crystal may be unstable against one.", "The hull is built from a list of measured and predicted phases of these elements, in the same method. Most of those were relaxed by a learned potential and then loosely by DFT, which in a few left the potential's cell as it was.", "In our tests the cohesive energies of 22 transition metals missed by 0.4 eV per atom on average, and a compound carries its elements' errors in proportion.", "The states at the Fermi level are averaged over about 0.1 eV.", "A label such as Rh1 counts that element's sites, in the structure's order.", "The formation energy is relative to ω-Zr (lower in r²SCAN than its usual form), fcc Rh and α-Ga.", "Our list of phases has no other structure of this formula, so none was compared."], "caution": "Some of these results are doubtful; see the notes after them.", "values": {"formation_energy_eV_per_atom": -0.809, "energy_above_hull_meV_per_atom": 81, "cohesive_energy_eV_per_atom": 5.44, "band_gap_eV": 0.0, "states_at_fermi_level_per_eV_per_atom": 0.31, "unenhanced_sommerfeld_coefficient_mJ_per_K2_per_mol_of_atoms": 0.72, "density_g_per_cm3": 9.52, "volume_Å3_per_atom": 15.57, "magnetic_order": "none", "dimensions_of_bonding": 3, "is_polar": false, "nearest_neighbours_Å": {"Ga–Ga": 2.48, "Rh–Ga": 2.63, "Zr–Rh": 2.7}, "neighbours": {"Zr": "7 Rh at 2.70 to 2.85 Å and 5 Ga (2 at 2.88, 1 at 2.95 and 2 at 2.96 Å) [cuboctahedron]", "Rh1": "6 Ga at 2.68 to 2.89 Å, 3 Zr (2 at 2.71 and 1 at 2.85 Å) and 3 Rh (1 at 2.86 and 2 at 3.00 Å) [cuboctahedron]", "Rh2": "4 Ga (1 at 2.63, 2 at 2.72 and 1 at 2.79 Å), 4 Zr (1 at 2.70, 2 at 2.75 and 1 at 2.79 Å) and 4 Rh (2 at 2.94 and 2 at 3.00 Å) [cuboctahedron]", "Ga1": "8 Rh (6 at 2.72 and 2 at 2.79 Å) and 4 Zr at 2.96 Å [cuboctahedron]", "Ga2": "3 Ga (1 at 2.48 and 2 at 3.08 Å), 6 Rh at 2.63 to 2.89 Å and 3 Zr (2 at 2.88 and 1 at 2.95 Å)"}, "lowest_mixture_of_other_formulas": [{"formula": "Rh2ZrGa", "space_group": "I4/mmm", "share_of_atoms": 0.667, "formation_energy_eV_per_atom": -0.945, "structure_is_from": "OQMD"}, {"formula": "ZrRhGa2", "space_group": "I4mm", "share_of_atoms": 0.222, "formation_energy_eV_per_atom": -0.803, "structure_is_by_analogy": true}, {"formula": "RhGa", "space_group": "Pm-3m", "share_of_atoms": 0.111, "formation_energy_eV_per_atom": -0.727, "structure_is_from": "the Materials Project"}], "energy_above_that_mixture_meV_per_atom": 81}, "structure": {"cell": {"a": 8.349, "b": 4.156, "c": 8.262, "beta": 102.17}, "sites": [["Zr", "4i", 0.3212, 0, 0.7782], ["Rh", "4i", 0.0254, 0, 0.3342], ["Rh", "4i", 0.3401, 0, 0.1083], ["Ga", "2a", 0, 0, 0], ["Ga", "4i", 0.3532, 0, 0.429]], "relaxed_in": "r²SCAN", "before_relaxation": {"source": "a calculated one from the Alexandria database", "space_group": "C2/m", "cell": {"a": 8.479, "b": 4.158, "c": 8.355, "beta": 102.63}, "sites": [["Zr", "4i", 0.3211, 0, 0.7783], ["Rh", "4i", 0.0242, 0, 0.3353], ["Rh", "4i", 0.341, 0, 0.1084], ["Ga", "2a", 0, 0, 0], ["Ga", "4i", 0.3517, 0, 0.4302]]}}, "notes_on_the_results": {"notes": ["In a separate calculation of its elastic constants at 0 K, a strain lowered the structure's energy, so it came out mechanically unstable. These values are for it undistorted.", "No lower state came from starting with parallel spins."]}, "run_times": {"relaxation_and_ground_state": ["The learned potential PET-MAD, first guess at the structure, which DFT may not use (9 atoms): 18 s on 4 vCPUs (AMD EPYC).", "r²SCAN single point, 2 runs (9 atoms): 16 s (288 k-points, light settings) and 17 s (72 k-points, spin-polarised) on 4 vCPUs (Intel Xeon).", "r²SCAN single point, 3 runs (9 atoms): from 9 s (288 k-points, spin-polarised, light settings) to 15 s (648 k-points) on 16 vCPUs (Intel Xeon), summing to 38 s.", "r²SCAN relaxation (9 atoms, 300 k-points, 6 steps): 15 s on 16 vCPUs (Intel Xeon).", "r²SCAN single point with band energies (9 atoms, 300 k-points, bands at 414 k-points): 25 s on 16 vCPUs (Intel Xeon).", "Together these used 24 vCPU-minutes."]}}